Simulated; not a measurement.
{"formula": "BiCu2O2(AsO4)", "space_group": "Pnma", "property": "Bader charges", "method": {"name": "r²SCAN+U (U = 3 eV on Cu), with Bader's analysis of the density", "program": "our DFT code", "known_error": "In our tests on over 100 crystals, our DFT code's and VASP's mean charges of an element differed by 0.01 e in the median, and by about 0.3 e at most, in perchlorates, where our DFT code's match a calculation with all the electrons."}, "notes": ["Sites are numbered by element in the order of the structure's list, and are given only where an element's atoms differ by 0.05 e or more.", "A Bader charge is not an oxidation state: in a salt it's usually smaller, and in an alloy it also counts how the atoms share the space.", "Our own script averages the atoms' charges, and gives any maximum of the density on a bond between two like atoms of a non-metal or metalloid to those atoms.", "The values leave out spin–orbit coupling.", "The remaining notes are on the crystal's structure and ground state.", "In our tests on ten oxides and oxychlorides of divalent Cu, the gap in r²SCAN with a U missed measured ones by 0.4 eV on average, and was from 1.0 too narrow to 0.4 too wide.", "r²SCAN+U can choose the wrong magnetic order, or give one to a crystal that really has none.", "Where Cu is beyond divalent, the gap and the moments can be false: r²SCAN with a U gave both to LaCuO₃, whose films are paramagnetic metals (Wang et al., arXiv:2504.07369, 2025)."], "caution": "The crystal's structure or ground state is in some doubt; see the notes after the results.", "values": {"mean_charges_e": {"Bi": 2.0, "Cu": 1.23, "As": 2.81, "O": -1.21}, "charges_of_unlike_sites_e": {"O1": -1.24, "O2": -1.24, "O3": -1.17, "O4": -1.22}, "mean_basin_volumes_Å3": {"Bi": 18.5, "Cu": 10.7, "As": 7.4, "O": 12.8}}, "structure": {"cell": {"a": 12.244, "b": 5.27, "c": 7.701}, "sites": [["Bi", "4c", 0.0567, 0.25, 0.1466], ["Cu", "4c", 0.1307, 0.25, 0.7209], ["Cu", "4c", 0.3041, 0.25, 0.4585], ["As", "4c", 0.373, 0.25, 0.9796], ["O", "4c", 0.3771, 0.25, 0.7629], ["O", "4c", 0.4974, 0.25, 0.0676], ["O", "8d", 0.0885, 0.502, 0.8913], ["O", "8d", 0.1997, 0.0053, 0.5587]], "relaxed_in": "r²SCAN+U (U = 3 eV on Cu)", "starting_structure": "a calculated one from the Materials Project"}, "ground_state": {"method": "r²SCAN+U", "program": "our DFT code", "energy_above_hull_meV_per_atom": 6, "magnetic_order": "antiferromagnetic"}, "notes_on_the_results": {"notes": ["The remaining notes are on the crystal's structure and ground state.", "In its magnetic order, a distortion shifts atoms by up to 0.01 Å, which is averaged out in the structure that is given."]}, "run_times": {"this_property": ["Our DFT code, r²SCAN+U single point with Bader charges (80 atoms, 48 k-points, spin-polarised): 5.4 min on 16 vCPUs (AMD EPYC)."]}}